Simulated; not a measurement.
{"formula": "Co2(OH)3Cl", "space_group": "C2/m", "property": "Bader charges", "method": {"name": "r²SCAN+U (U = 2.3 eV on Co), with Bader's analysis of the density", "program": "our DFT code", "known_error": "In our tests on over 100 crystals, our DFT code's and VASP's mean charges of an element differed by 0.01 e in the median, and by about 0.3 e at most, in perchlorates, where our DFT code's match a calculation with all the electrons."}, "notes": ["A Bader charge is not an oxidation state: in a salt it's usually smaller, and in an alloy it also counts how the atoms share the space.", "Our own script averages the atoms' charges, and gives any maximum of the density on a bond between two like atoms of a non-metal or metalloid to those atoms.", "The remaining notes are on the crystal's structure and ground state.", "In our tests on oxides, the gap in r²SCAN with a U missed measured ones by 0.5 eV on average, and was about as often too wide as too narrow.", "r²SCAN+U can choose the wrong magnetic order, or give one to a crystal that really has none.", "With a U, an order of the d orbitals can distort a crystal far more than it really does."], "caution": "The crystal's structure or ground state is in some doubt; see the notes after the results.", "structure": {"cell": {"a": 10.385, "b": 6.887, "c": 6.219, "beta": 118.01}, "sites": [["Co", "2a", 0, 0, 0], ["Co", "2c", 0, 0, 0.5], ["Co", "4e", 0.25, 0.25, 0], ["O", "4i", 0.2322, 0, 0.1624], ["O", "8j", 0.0329, 0.1964, 0.7708], ["H", "4i", 0.2732, 0, 0.3376], ["H", "8j", 0.0341, 0.3042, 0.2716], ["Cl", "4i", 0.2827, 0, 0.7149]], "relaxed_in": "r²SCAN+U (U = 2.3 eV on Co)", "starting_structure": "a calculated one from the Materials Cloud three-dimensional crystals database, as copied in the data set Massive Atomic Diversity"}, "values": {"mean_charges_e": {"Co": 1.4, "O": -1.28, "H": 0.58, "Cl": -0.72}, "mean_basin_volumes_Å3": {"Co": 9.9, "O": 14.4, "H": 2.5, "Cl": 27.0}}, "ground_state": {"method": "r²SCAN+U", "program": "our DFT code", "energy_above_hull_meV_per_atom": 0, "magnetic_order": "ferrimagnetic", "kind_of_order_is_decided_in_this_method": false}, "notes_on_the_results": {"notes": ["The remaining notes are on the crystal's structure and ground state.", "The crystal's structure is within 0.1 Å of space group R-3m.", "The crystal's relaxation began in space group R-3m with 18 atoms in the primitive cell, and didn't keep that symmetry.", "The magnetic order is undecided, since the lowest states are too close to rank with confidence."]}, "run_times": {"this_property": ["Our DFT code, r²SCAN+U single point with Bader charges (18 atoms, 192 k-points, spin-polarised): 22 s on 16 vCPUs (AMD EPYC)."]}}